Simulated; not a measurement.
{"formula": "Na2Fe3Cl8", "space_group": "R-3", "property": "Bader charges", "method": {"name": "r²SCAN+U (U = 2.5 eV on Fe), with Bader's analysis of the density", "program": "our DFT code", "known_error": "In our tests on over 100 crystals, our DFT code's and VASP's mean charges of an element differed by 0.01 e in the median, and by about 0.3 e at most, in perchlorates, where our DFT code's match a calculation with all the electrons."}, "notes": ["A Bader charge is not an oxidation state: in a salt it's usually smaller, and in an alloy it also counts how the atoms share the space.", "Our own script averages the atoms' charges, and gives any maximum of the density on a bond between two like atoms of a non-metal or metalloid to those atoms.", "The remaining notes are on the crystal's structure and ground state.", "In our tests on five chlorides and bromides, the gap in r²SCAN with a U was up to 1.5 eV too narrow.", "r²SCAN+U can choose the wrong magnetic order, or give one to a crystal that really has none.", "With a U, an order of the d orbitals can distort a crystal far more than it really does."], "caution": "The crystal's structure or ground state is in some doubt; see the notes after the results.", "structure": {"cell": {"a": 7.317, "c": 19.52}, "sites": [["Na", "6c", 0, 0, 0.3411], ["Fe", "9d", 0.5, 0, 0.5], ["Cl", "6c", 0, 0, 0.096], ["Cl", "18f", 0.0158, 0.5004, 0.905]], "relaxed_in": "r²SCAN+U (U = 2.5 eV on Fe)", "starting_structure": "a calculated one, made by putting other elements into a structure from the Materials Project or the Crystallography Open Database and relaxing it with the learned potential PET-OMat"}, "values": {"mean_charges_e": {"Na": 0.89, "Fe": 1.37, "Cl": -0.74}, "mean_basin_volumes_Å3": {"Na": 9.7, "Fe": 11.0, "Cl": 30.0}}, "ground_state": {"method": "r²SCAN+U", "program": "our DFT code", "energy_above_hull_meV_per_atom": 0, "magnetic_order": "antiferromagnetic", "kind_of_order_is_decided_in_this_method": false}, "notes_on_the_results": {"notes": ["The basins leave out 3% of the cell, where the density is under 0.001 electrons per bohr³.", "The remaining notes are on the crystal's structure and ground state.", "The crystal's relaxation began in space group R-3m with 13 atoms in the primitive cell, and didn't keep that symmetry.", "The magnetic order is undecided, since the lowest states are too close to rank with confidence."]}, "run_times": {"this_property": ["Our DFT code, r²SCAN+U single point with Bader charges (26 atoms, 64 k-points, spin-polarised): 49 s on 16 vCPUs (Intel Xeon)."]}}